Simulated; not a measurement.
{"title": "Selective deposition: binding and first reactions of BuSH [butanethiol] on bare W(110)", "notation": "A star marks what is bound to the surface.", "series": [{"series": "Selective deposition: BuSH [butanethiol] on each surface", "what_changes": "the surface"}, {"series": "Selective deposition: each inhibitor on bare W(110)", "what_changes": "the inhibitor"}], "method": {"slab": "The slab was cut from the bulk crystal, with 4 atomic layers. The lowest 2 are held at the bulk's places. For this record DFT relaxed all but the 32 held atoms of the slab's 64 (W₆₄), in a periodic cell of 10.95 by 10.95 Å at 109° (1.13 nm²) that is 27.5 Å high.", "dft": "Plane-wave PAW DFT, with a cutoff of 510 eV (around which the plane waves fade out), a 3×3 mesh of k-points centred on Γ, Gaussian smearing of 0.2 eV and a dipole correction. Each gas is one molecule in a box, at the same cutoff. Structures were converged on r²SCAN+rVV10's own forces, to 0.03 eV/Å unless a doubt says otherwise, by our optimiser, in which a learned potential only chooses the next point. Each energy is then a single point with a search for lower electronic states, magnetic ones included. The values in optB88-vdW, rev-vdW-DF2 and RPBE are such single points on r²SCAN+rVV10's structures, and not those methods' own minima or saddles. RPBE has no dispersion term, so can put a state that dispersion binds, as it does a large adsorbed molecule, far too high.", "search_for_poses": "Poses of the whole molecule were proposed by the learned potential PET-MAD-S 1.6.0 and another learned potential, from 240 starts and by brief heating. DFT relaxed 6 of the lowest. The bound state is the lowest that stayed whole, of those and of the reactions' own starts, and a lower one may exist.", "search_for_reactions": "The sorts of reaction were chosen by rule, from the molecule's groups and the face's sites. Each was searched with the potential PET-MAD (PET-MAD-S 1.6, learned from r²SCAN without spin), with D3(BJ) added, from many docked starts at a few sites of each kind and from the lowest poses, by climbing from half-made bonds and by driving them. DFT followed the likeliest paths of the likeliest sorts, going by their tops and by how firmly their products are held. A product is its own path's, and a lower one may lie at another site. A saddle has a negative curvature in DFT, and was followed down on both sides. No barrier was searched for between the gas, the bound state and a path's own start. A lower path, or another reaction altogether, may exist.", "warnings": "The optimiser's points go through the program's interface for dynamics, which can warn of a trajectory's energy whenever the search jumps to an unrelated structure. A real change of electronic state at a given structure shows against its single point, and is then listed as a doubt.", "states": "All of these are r²SCAN+rVV10's, unless a key names another method. An atom's number is its place in the cell, and a bonded neighbour is any atom within about 1.3 times the sum of the covalent radii, which at a saddle can be a mere contact. Energies count from the surface before the step, with any arriving gas far away. An imaginary wavenumber is from DFT's curvature along a direction that the optimiser's model gave, so its size is a lower limit. Where a molecule has no bound empty level, its LUMO is a state of its box. A d band's centre is taken from 10 eV below the Fermi level to 5 eV above. The dipole is the whole cell's, and is positive where its positive end is on top. Positions are those of the molecule and the atoms that hold it, with the vacuum along +z."}, "known_errors": ["This method's transition states missed our check against measurements: r²SCAN+rVV10 put 18 of 19, mostly of small molecules on silicon and metals, lower against the gas than experiments do, and was off by 0.38 eV on average (76% of their mean size, or 3.7 decades in a rate at 250 °C), and rev-vdW-DF2 by 0.30 eV (59%). A second check judged r²SCAN+rVV10's mean errors by pass marks that we fixed beforehand. Its measurements are mostly of small molecules, and its desorptions mostly of weakly bound ones, near 200 K. The 55 free-energy barriers to desorption from metals were 22% off, mostly too high, which passes, but is no better than guessing one value for all (rev-vdW-DF2 was 30% off, mostly too low, and misses). Without Au and Ag r²SCAN+rVV10's error is 32%, which would miss. The 31 on bare oxides and graphite were 18% off, which passes (rev-vdW-DF2 was 29% off, and misses). The 20 prefactors of desorption were 1.5 decades off, mostly too high, which only just passes, but is no better than guessing one value for all. The 16 free-energy barriers to a first reaction on metals were 26% off, mostly too low, which misses (rev-vdW-DF2 was 26% off, mostly too low, and misses). The 14 free-energy barriers to a layer's decomposition on metals were 51% off, mostly too high, which misses, and is no better than guessing one value for all (rev-vdW-DF2 was 50% off, and misses). The worst was four times too high, in a perfect layer that left its fragments no free site, and 3 more layers gave no value. The 10 chances that a precursor reacts at a collision were 4.2 decades off, too high in 8, which misses, and is no better than guessing one value for all (rev-vdW-DF2 was 4.0 decades off, too high in 8, and misses). About half of those references are our estimates from the dose that saturates a face, whereas the calculation is for its best site. The 12 chances that H₂ or CH₄ reacts at a collision with a metal were 1.6 decades off, too high in 12, which passes (rev-vdW-DF2 was 1.0 decades off, too high in 10, and passes). The 43 full layers' densities were 27% off, which misses. On metals the outcome was right for 42 of 43 molecules that react on heating, and 18 of 27 that leave whole, which misses. Another 5 of its slowest cases hadn't ended. No rate was checked for a precursor of Mo, Ru or Hf, on a native oxide, or for any precursor on a layer.", "In r²SCAN+rVV10, 39 bound states moved by 0.02 eV on average (1% of the binding), and by 0.2 eV at most. The tops of 34 fastest reactions moved by 0.11 eV (11% of the barrier): four were lower by 0.1 to 0.5 eV, and three were higher, the worst by 0.8 and 1.2 eV. Once a slower reaction's top fell by 0.5 eV, which made it the fastest. Both searches share their potentials and their rules for sites, so they can miss the same path.", "Outside the rates, energies are electronic ones, extrapolated to no smearing, with no zero-point, thermal or entropy terms and no spin–orbit coupling. They hold for this slab and coverage, and the slab's size wasn't varied for this case.", "The face is one ideal slab, without steps, defects or impurities other than any that its description names, and it carries one such molecule in each cell.", "These are calculated steps on ideal slabs, and no forecast of whether or where a film grows, even where the methods agree. A rule that we built on such steps called 22 of 50 published cases of selective deposition rightly (44%), where always saying “no selectivity” gets 25."], "binding": {"value": {"quantity": "adsorption energy, which is negative where it binds. With its sign turned it's the barrier to desorption, if none lies in the way of adsorption", "eV": {"r²SCAN+rVV10": -2.16, "optB88-vdW": -1.83, "rev-vdW-DF2": -1.87, "RPBE": -0.76}, "agreement": "The slab's 3 methods with dispersion agree on the sign, and span 0.33 eV, or 15% of r²SCAN+rVV10's value. RPBE, without dispersion, has the same sign as r²SCAN+rVV10."}, "relaxed_poses_above_the_lowest_in_r²SCAN+rVV10_eV": "0.00 (it reacted), 0.06 (it reacted), 1.69, 1.71, 1.73, 1.74. These are the relaxations' own energies, before any search for a lower magnetic state.", "held_by": "2 bonds between its S and the face's W", "shortest_distances_Å": {"its S to the face's W": 2.42}, "states": {"the surface alone": {"bonded_neighbours_Å": {"W49": "10 W at 2.68 to 3.16", "W50": "10 W at 2.68 to 3.16"}, "bader_charges_e": {"W49": -0.06, "W50": -0.06}, "work_function_eV": 4.99, "d_band_centres_from_the_fermi_level_eV": {"W49": -0.2, "W50": -0.2}, "dipole_e_Å": 0.06}, "the free molecule": {"bonded_neighbours_Å": {"S69": "H79 1.34, C68 1.82"}, "bader_charges_e": {"S69": 0.0}, "homo_lumo_gap_eV": {"r²SCAN+rVV10": 5.37}}, "the bound molecule": {"bonded_neighbours_Å": {"W49": "S69 2.42, 10 W at 2.70 to 3.20", "W50": "S69 2.44, 10 W at 2.70 to 3.20", "S69": "H79 1.36, C68 1.85, W49 2.42, W50 2.44"}, "bader_charges_e": {"W49": 0.14, "W50": 0.13, "S69": -0.28, "sum over the atoms from the gas": -0.22}, "work_function_eV": 3.95, "dipole_e_Å": 0.7}}, "vibrations": {"method": "r²SCAN+rVV10, harmonic, with imaginary wavenumbers written as negative", "moving_atoms": "C4H10S", "zero_point_energy_less_the_reactants_eV": 0.03, "wavenumbers_per_cm": [3097, 3076, 3075, 3029, 3012, 3005, 3001, 2983, 2904, 2427, 1492, 1489, 1474, 1431, 1425, 1400, 1379, 1325, 1309, 1283, 1233, 1201, 1108, 1089, 1058, 1007, 967, 880, 869, 777, 721, 606, 579, 477, 328, 285, 249, 246, 229, 146, 101, 87, 69, 36, 18]}, "positions_Å": "W49 3.68 5.14 12.69; W50 2.71 7.77 12.71; C65 5.54 3.14 17.03; C66 4.61 4.32 16.77; C67 5.38 5.54 16.26; C68 4.53 6.76 15.97; S69 3.24 6.44 14.68; H70 6.06 2.86 16.11; H71 6.30 3.39 17.77; H72 4.99 2.27 17.38; H73 4.06 4.59 17.68; H74 3.87 4.03 16.02; H75 6.14 5.84 16.99; H76 5.93 5.26 15.35; H77 5.12 7.58 15.55; H78 3.98 7.12 16.84; H79 2.24 6.07 15.54"}, "reactions": [{"sort": "scission of its S–H bond", "equation": "BuSH → SBu* + H*, by S–H scission", "reacting_bonds": {"where_the_path's_search_began": "with the molecule's H brought to a W atom bonded to ten W, and its S to a W atom bonded to ten W", "bonds_to_break": ["S69–H79"], "pairs_that_the_search_drew_together": ["H79–W56", "S69–W53"]}, "outcome": "No barrier was found along this path. DFT followed it downhill to the reacted state. It starts 0.35 eV below the reactants apart, with the gas's nearest atom 3.7 Å from one of the surface's.", "values": [{"quantity": "reaction energy with all the products on the surface, from the reactants apart", "eV": {"r²SCAN+rVV10": -3.86, "optB88-vdW": -3.32, "rev-vdW-DF2": -3.41, "RPBE": -2.27}, "agreement": "The slab's 3 methods with dispersion agree on the sign, and span 0.54 eV, or 14% of r²SCAN+rVV10's value. RPBE, without dispersion, has the same sign as r²SCAN+rVV10."}], "states": [{"state": "the path's start", "is": "no minimum, but the point from which DFT's free relaxation began, as the potential's search placed it", "energy_eV": -0.35, "lengths_Å": {"S69–H79": 1.35, "H79–W56": 3.72, "S69–W53": 4.0}}, {"state": "the path's end", "is": "a minimum", "energy_eV": -3.86, "lengths_Å": {"S69–H79": 3.39, "H79–W56": 1.9, "S69–W53": 2.42}, "bonded_neighbours_Å": {"W53": "S69 2.42, 10 W at 2.70 to 3.25", "W56": "H79 1.90, S69 2.45, 10 W at 2.73 to 3.17", "S69": "C68 1.86, W53 2.42, W52 2.43, W56 2.45", "H79": "W56 1.90, W55 2.05, W60 2.05"}, "bader_charges_e": {"W53": 0.13, "W56": 0.38, "S69": -0.72, "H79": -0.49, "sum over the atoms from the gas": -1.09}, "work_function_eV": 4.07, "dipole_e_Å": 0.63, "other_bonds_since_the_reactants": "W52–S69, W55–H79, W56–S69 and W60–H79 formed"}], "positions_Å": {"the path's end": "W52 4.53 2.55 12.68; W53 6.40 5.21 12.66; W55 8.21 -0.01 12.66; W56 7.32 2.57 12.71; W60 10.05 2.58 12.66; C65 9.67 5.10 16.76; C66 8.19 4.99 16.42; C67 7.67 3.57 16.56; C68 6.20 3.39 16.21; S69 5.88 3.60 14.40; H70 9.86 4.81 17.80; H71 10.27 4.46 16.11; H72 10.03 6.13 16.63; H73 8.03 5.34 15.39; H74 7.60 5.66 17.05; H75 8.27 2.89 15.93; H76 7.80 3.22 17.59; H77 5.56 4.13 16.70; H78 5.84 2.39 16.42; H79 8.59 1.67 13.78"}}, {"sort": "scission of its C–S bond", "equation": "BuSH → C₄H₉* + S* + H*, in which further bonds part too", "reacting_bonds": {"where_the_path's_search_began": "over one W atom", "bonds_to_break": ["C68–S69"], "pairs_that_the_search_drew_together": ["C68–W50", "S69–W50"]}, "outcome": "One saddle was found on the path. Another proposed path has a saddle 0.62 eV lower in r²SCAN+rVV10, but was passed over, as its product was poorer or its other stages higher or not found. The product has a lower form, which a learned potential found and DFT relaxed, and the way to it wasn't calculated. The reaction energy is that form's.", "doubts": ["Some of these results are doubtful; see the notes after them."], "values": [{"quantity": "barrier, from the bound molecule to the highest saddle", "eV": {"r²SCAN+rVV10": 0.81, "optB88-vdW": 0.89, "rev-vdW-DF2": 0.83, "RPBE": 1.07}, "agreement": "The slab's 3 methods with dispersion span 0.08 eV, or 10% of r²SCAN+rVV10's value."}, {"quantity": "energy of the highest saddle, from the reactants apart", "eV": {"r²SCAN+rVV10": -1.35, "optB88-vdW": -0.94, "rev-vdW-DF2": -1.04, "RPBE": 0.31}, "agreement": "The slab's 3 methods with dispersion agree on the sign, and span 0.41 eV, or 30% of r²SCAN+rVV10's value. RPBE, without dispersion, has the opposite sign to r²SCAN+rVV10."}, {"quantity": "reaction energy with all the products on the surface, from the reactants apart", "eV": {"r²SCAN+rVV10": -5.55, "optB88-vdW": -4.66, "rev-vdW-DF2": -4.87, "RPBE": -3.31}, "agreement": "The slab's 3 methods with dispersion agree on the sign, and span 0.89 eV, or 16% of r²SCAN+rVV10's value. RPBE, without dispersion, has the same sign as r²SCAN+rVV10."}], "states": [{"state": "the saddle", "is": "a saddle", "energy_eV": -1.35, "lengths_Å": {"C68–S69": 2.27, "C68–W50": 2.65, "S69–W50": 2.55}, "imaginary_wavenumber_per_cm": 338, "bonded_neighbours_Å": {"W50": "S69 2.55, C68 2.65, 10 W at 2.71 to 3.21", "C68": "H77 1.09, H78 1.10, C67 1.50, S69 2.27, W50 2.65", "S69": "H79 1.37, C68 2.27, W49 2.37, W54 2.39, W50 2.55"}, "bader_charges_e": {"W50": 0.24, "C68": -0.22, "S69": -0.56, "sum over the atoms from the gas": -0.71}, "work_function_eV": 4.05, "dipole_e_Å": 0.65, "other_bonds_since_the_reactants": "W49–S69 and W54–S69 formed"}, {"state": "the settled product", "bonded_neighbours_Å": {"W50": "C68 2.35, 10 W at 2.68 to 3.19", "C68": "H77 1.11, H78 1.14, C67 1.53, W50 2.35, W62 2.38, W51 2.44", "S69": "W49 2.41, W54 2.41, W53 2.56"}, "bader_charges_e": {"W50": 0.29, "C68": -0.51, "S69": -0.92}, "work_function_eV": 4.09, "dipole_e_Å": 0.62}], "notes_on_the_results": {"doubts": ["By the path's end, W49–S69, W53–S69, W53–H79, W54–S69, W57–H79 and W58–H79 formed, and S69–H79 parted too. The energies include that."]}}], "other_sorts_that_were_searched": [{"sort": "scission of one of its C–H bonds", "equation": "BuSH → C₄H₉S* + H*, by C–H scission", "outcome": "The potential ranked it behind those above, so DFT didn't follow it."}], "rates": {"about": "Rates are by transition-state theory, from each named method's energies on r²SCAN+rVV10's structures, with a value for each temperature. The spread is the range of the methods' logarithms. rev-vdW-DF2 and optB88-vdW are close kin, so their agreement shows little. Gases are ideal, with their translation, rigid rotation, symmetry number and spin. Calculated vibrations are r²SCAN+rVV10's harmonic ones, of the whole molecule and of the surface's light atoms that it engages. A small imaginary one counts as real, and any under 50 cm⁻¹ is raised to that. Estimated vibrations come from a rule of ours, which turns a gas's rigid motions into soft vibrations and is fitted to calculated ones, so their prefactors are only typical ones. On 919 calculated states, most of them outside that fit, it misses the free energy's thermal part by 12% on average (about 13-fold in a rate at 280 °C), and by far more with bulky ligands, so it's shifted to match a like calculated state where there is one. Every site is taken to cover 0.2 nm², to match the calculated one, to ignore its neighbours and to trap each molecule that strikes it while it's empty. Desorption follows from that by detailed balance. “At once” marks a constant over kT/h, about 10¹³ s⁻¹, where this theory fails and no spread is given. A reaction's rate is how fast an unreacted site is converted for good, if that were its only reaction. A product can fall back until its by-product leaves, or until a further step uses it up, which is assumed to take a second. Only the time that a site spends unreacted is counted, so a rate can exceed that step's. A reaction with no barrier, whose product lies below the bound molecule, is taken straight from the gas, with no wait as that molecule, so its rate is an upper limit. An H atom that splits off an arriving molecule on a metal is assumed not to return. The rate includes the wait for a molecule, so it can't exceed the collisions, and methods that all reach that limit may still differ on the barrier. Tunnelling, other conformers and a weakly bound molecule's free gliding are left out, so the spread isn't the whole error. These are single steps on an ideal face, and not rates of growth.", "celsius": [150, 250, 350, 450], "gas_pressure_Pa": 10, "log10_collisions_with_a_site_per_second": [4.4, 4.4, 4.3, 4.3], "the_whole_molecule": {"vibrations": "calculated", "entropy_of_adsorption_J_per_mol_K_at_250_C_and_1_bar": -194, "desorption": {"log10_prefactor_per_second_at_250_C": 18.3, "arrhenius_activation_energy_eV_at_250_C": {"r²SCAN+rVV10": 2.08, "rev-vdW-DF2": 1.79, "optB88-vdW": 1.75}, "log10_rate_constant_per_second": {"r²SCAN+rVV10": [-6.5, -1.8, 1.4, 3.7], "rev-vdW-DF2": [-3.0, 1.1, 3.8, 5.8], "optB88-vdW": [-2.5, 1.5, 4.2, 6.1], "spread": [4.0, 3.3, 2.8, 2.4]}}, "log10_share_of_sites_taken_if_it_did_not_react": {"r²SCAN+rVV10": [0.0, 0.0, 0.0, -0.1], "rev-vdW-DF2": [0.0, 0.0, -0.1, -1.5], "optB88-vdW": [0.0, 0.0, -0.2, -1.8], "spread": [0.0, 0.0, 0.2, 1.7]}}, "reactions": [{"equation": "BuSH → SBu* + H*, by S–H scission", "note": "No barrier was found on the path to its product, so its rate is an upper limit.", "vibrations": "calculated", "log10_chance_that_a_colliding_molecule_reacts_before_it_leaves": {"r²SCAN+rVV10": [0.0, 0.0, 0.0, 0.0], "rev-vdW-DF2": [0.0, 0.0, 0.0, 0.0], "optB88-vdW": [0.0, 0.0, 0.0, 0.0], "spread": [0.0, 0.0, 0.0, 0.0]}, "log10_rate_per_site_per_second_if_it_were_the_only_reaction": {"r²SCAN+rVV10": [4.4, 4.4, 4.3, 4.3], "rev-vdW-DF2": [4.4, 4.4, 4.3, 4.3], "optB88-vdW": [4.4, 4.4, 4.3, 4.3], "spread": [0.0, 0.0, 0.0, 0.0]}}, {"equation": "BuSH → C₄H₉* + S* + H*, in which further bonds part too", "vibrations": "calculated and estimated", "over_its_transition_state_from_the_bound_molecule": {"log10_prefactor_per_second_at_250_C": 13.3, "log10_rate_constant_per_second": {"r²SCAN+rVV10": [3.2, 5.1, 6.4, 7.4], "rev-vdW-DF2": [3.0, 4.9, 6.3, 7.3], "optB88-vdW": [2.3, 4.4, 5.8, 6.9], "spread": [0.9, 0.7, 0.6, 0.5]}}, "log10_rate_per_site_per_second_if_it_were_the_only_reaction": {"r²SCAN+rVV10": [3.2, 4.3, 4.3, 4.3], "rev-vdW-DF2": [3.0, 4.3, 4.3, 4.3], "optB88-vdW": [2.3, 4.1, 4.3, 4.2], "spread": [0.9, 0.2, 0.0, 0.1]}}]}, "run_times": ["placing of the adsorbate's starts, by geometry alone: 3 s on 4 vCPUs (AMD EPYC).", "relaxations with a learned potential, and not DFT, 2 runs (79 atoms): 1 to 31 s each on one shared H100.", "anneals by molecular dynamics, and relaxations with a learned potential, and not DFT, 3 runs (79 atoms): 26 to 57 s each on one shared H100.", "search for poses with the learned potential PET-MAD-S 1.6.0 and D3 (79 atoms): 751 s on 16 vCPUs (AMD EPYC).", "r²SCAN+rVV10 relaxation, with the learned potential PET-MAD choosing the steps, 9 runs (64 to 79 atoms): 89 to 534 s each on 16 vCPUs (AMD EPYC).", "r²SCAN+rVV10 single point, with a search for lower electronic states, 9 runs (64 to 79 atoms): 468 to 899 s each on 16 vCPUs (AMD EPYC).", "r²SCAN+rVV10 relaxation of a molecule in the DFT code, with the learned potential PET-MAD choosing the steps (15 atoms): 24 s on 8 vCPUs (AMD EPYC).", "r²SCAN+rVV10 single point of a molecule in the DFT code, with a search for lower electronic states (15 atoms): 36 s on 8 vCPUs (AMD EPYC).", "search for the step's paths with the learned potential PET-MAD and D3(BJ), 3 runs (79 atoms): 1,522 to 2,225 s each on 16 vCPUs (AMD EPYC).", "r²SCAN+rVV10 search for saddles and their ends in the DFT code, with the learned potential PET-MAD choosing the steps, 2 runs (79 atoms): 923 to 20,095 s each on 16 vCPUs (AMD EPYC).", "rev-vdW-DF2 single point of a molecule in the DFT code, with a search for lower electronic states (15 atoms): 18 s on 8 vCPUs (AMD EPYC).", "optB88-vdW single point of a molecule in the DFT code, with a search for lower electronic states (15 atoms): 19 s on 8 vCPUs (AMD EPYC).", "RPBE single point of a molecule in the DFT code, with a search for lower electronic states (15 atoms): 11 s on 8 vCPUs (AMD EPYC).", "rev-vdW-DF2 single point, with a search for lower electronic states, 4 runs (64 to 79 atoms): 253 to 514 s each on 16 vCPUs (AMD EPYC).", "optB88-vdW single point, with a search for lower electronic states, 4 runs (64 to 79 atoms): 310 to 495 s each on 16 vCPUs (AMD EPYC).", "RPBE single point, with a search for lower electronic states, 4 runs (64 to 79 atoms): 242 to 470 s each on 16 vCPUs (AMD EPYC).", "rev-vdW-DF2 single points on 3 structures in the DFT code, with a search for lower electronic states (79 atoms): 1,043 s on 16 vCPUs (AMD EPYC).", "optB88-vdW single points on 3 structures in the DFT code, with a search for lower electronic states (79 atoms): 2,444 s on 16 vCPUs (Intel Xeon).", "RPBE single points on 3 structures in the DFT code, with a search for lower electronic states (79 atoms): 1,198 s on 16 vCPUs (AMD EPYC).", "r²SCAN+rVV10 force constants by finite differences in the DFT code, 4 runs (79 atoms): 1,911 to 3,200 s each on 16 vCPUs (AMD EPYC).", "r²SCAN+rVV10 force constants by finite differences in the DFT code (15 atoms): 335 s on 8 vCPUs (AMD EPYC)."]}